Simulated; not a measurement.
{"formula": "Cd2TeSe", "space_group": "I-42d", "property": "point defect", "of": {"defect": "Te on Se's site"}, "method": {"name": "r²SCAN+rVV10 supercell at one k-point, searched from several starting structures in PBEsol, corrected for its size, and set against HSE06's band edges", "program": "VASP 6.6.1, with our DFT code for the band edges and the permittivity, and pydefect 0.10.1 for the correction", "known_error": "This sort of defect wasn't checked systematically, but donors' levels deeper than 0.1 eV were 0.4 eV from measured ones on average, and anion vacancies' 0.6 eV; formation energies were 0.5 eV off for Schottky and Frenkel pairs, nearly all in halides, and a like calculation of neutral oxygen vacancies was 0.8 eV off."}, "notes": ["Charges from +2 to −2 were calculated, in a supercell of 48 atoms whose images lie 11.8 Å apart. There, at one mean-value k-point, away from Γ, VASP relaxed 14 defect structures with PBEsol, and then, with r²SCAN+rVV10, the best at each charge that the defect held. A relaxation stops, often at its first step in the second functional, once it is predicted to gain under 4 meV more in the first or 8 meV in the second, and that gain is counted. One that runs out of steps may have up to 50 meV left. The size correction (after Kumagai and Oba) uses a static permittivity of 10.3.", "An electron that might trap itself beside it wasn't sought. Only the nearest neighbours are listed, so longer bonds may be left out.", "The remaining notes are on the crystal's structure and ground state.", "Without spin–orbit coupling, a narrow gap in r²SCAN+rVV10 of a compound of Sb, Te, Hg or Tl can be too wide as well as too narrow.", "With spin–orbit coupling a gap in r²SCAN+rVV10 is usually too narrow, so it needn't be nearer the real one than the gap without."], "caution": "Some of these results are doubtful; see the notes after them.", "values": {"host_band_gap_eV": 1.47, "stable_charges": [0], "transition_levels": [], "formation_energy_with_fermi_level_at_valence_band_top_eV": {"0": 0.06}, "formation_energy_with_fermi_level_in_mid_gap_eV": 0.06, "growth_for_these_energies": {"favours_the_defect": "most", "chemical_potentials_from_elements_at_0_K_eV": {"Te": 0.0, "Se": -0.42}, "in_equilibrium_with": ["the phases into which the crystal would decompose, in its place", "solid CdTe from the Materials Project"]}}, "structure": {"cell": {"a": 6.308, "c": 12.609}, "sites": [["Cd", "8d", 0.2721, 0.25, 0.125], ["Te", "4a", 0, 0, 0], ["Se", "4b", 0, 0, 0.5]], "relaxed_in": "r²SCAN+rVV10", "starting_structure": "a calculated one from the Alexandria database"}, "ground_state": {"method": "r²SCAN+rVV10", "program": "our DFT code", "energy_above_hull_meV_per_atom": 7, "magnetic_order": "none"}, "notes_on_the_results": {"notes": ["Aligned by the mean electrostatic potential, HSE06's valence-band top lies 0.23 eV below r²SCAN+rVV10's, and its conduction-band bottom 0.21 eV above r²SCAN+rVV10's, whose gap is 1.02 eV with the supercell's settings. These values leave out spin–orbit coupling, which narrows the ground state's gap by 0.19 eV. Unless it is said below, a deep level stays put while those edges move, so its depth changes by that edge's shift.", "The defect is neutral at every Fermi level, with no level in the gap.", "At a charge of 0, it has 4 Cd at 2.79 Å, where Se had 4 Cd at 2.65 Å.", "These energies put the crystal 7 meV per atom above its competing phases of other formulas, which is within the functional's error, so it is taken as level with them, which narrows the chemical potentials' range or fixes them.", "With the Fermi level at the valence-band top, the formation energy is 1.33 eV at a charge of +2. By these runs that charge is never stable, and in a larger cell the defect may not keep it."]}, "run_times": {"this_property": ["Our DFT code, r²SCAN single point, 2 runs (8 atoms): 8 s (36 k-points) and 12 s (147 k-points) on 4 vCPUs (AMD EPYC).", "Our DFT code, r²SCAN single point with band energies, 3 runs (8 atoms): from 8 s (75 k-points, bands at 4 k-points) to 13 s (36 k-points, bands at 39 k-points) on 4 vCPUs (AMD EPYC), summing to 30 s.", "Our DFT code, HSE06 single point (8 atoms, 75 k-points): 37 s on 16 vCPUs (AMD EPYC).", "Our DFT code, r²SCAN DFPT Γ-point phonons, permittivity and Born charges with their ground state (8 atoms, 5×5×5 k-mesh, 7×7×7 k-mesh for the density and further k-points of its own for the field's response): 2.1 min on 16 vCPUs (AMD EPYC).", "pydefect, finite-size charge corrections, 13 runs: 2 to 3 s each on 4 vCPUs, summing to 30 s.", "Its runs, timed or not, include those on the perfect crystal, and any on an element, but not those behind its hull of competing phases."]}}